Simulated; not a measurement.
{"formula": "Ag3ZnGa12", "space_group": "P4/mmm", "property": "relaxed structure and formation energy", "method": {"name": "r²SCAN", "program": "dft", "known_error": "On alloys and other crystals with few anions or none in our tests, it missed measured formation enthalpies by 0.05 eV per atom and volumes by 1.5% on average. Its competing phases and elements may have used any of our builds. Put on one zero, their energies agreed within 0.13 meV per atom in nine of ten, but about one magnetic run in fifty ended in another state."}, "notes": ["A learned potential took the relaxation's first steps, and DFT finished it. No distortion of lower symmetry was looked for, except any that an order of spins or orbitals brings, so the crystal may be unstable against one.", "The hull is built from a list of measured and predicted phases of these elements, in the same method. Most of those were relaxed by a learned potential and then loosely by DFT, which in a few left the potential's cell as it was.", "In our tests the cohesive energies of 22 transition metals missed by 0.4 eV per atom on average, and a compound carries its elements' errors in proportion.", "The states at the Fermi level are averaged over about 0.1 eV.", "A label such as Ag1 counts that element's sites, in the structure's order.", "The formation energy is relative to fcc Ag, hcp Zn and α-Ga.", "Our list of phases has no other structure of this formula, so none was compared."], "values": {"formation_energy_eV_per_atom": 0.138, "energy_above_hull_meV_per_atom": 149, "cohesive_energy_eV_per_atom": 2.62, "band_gap_eV": 0.0, "states_at_fermi_level_per_eV_per_atom": 0.36, "unenhanced_sommerfeld_coefficient_mJ_per_K2_per_mol_of_atoms": 0.85, "density_g_per_cm3": 7.29, "volume_Å3_per_atom": 17.44, "magnetic_order": "none", "dimensions_of_bonding": 3, "is_polar": false, "nearest_neighbours_Å": {"Ag–Ga": 2.88, "Ga–Ga": 2.88, "Zn–Ga": 2.88}, "neighbours": {"Ag1 and Ag2": "12 Ga at 2.88 to 2.94 Å [cuboctahedron]", "Zn": "12 Ga (8 at 2.88 and 4 at 2.92 Å) [cuboctahedron]", "Ga1, Ga3 and Ga4": "4 Ag at 2.92 to 2.94 Å and 8 Ga at 2.89 to 2.94 Å [cuboctahedron]", "Ga2": "8 Ga at 2.88 Å and 4 Zn at 2.92 Å [cuboctahedron]", "Ga5": "2 Zn at 2.88 Å, 8 Ga (2 at 2.88, 4 at 2.92 and 2 at 2.94 Å) and 2 Ag at 2.88 Å [cuboctahedron]"}, "lowest_mixture_of_other_formulas": [{"formula": "Ga", "share_of_atoms": 0.707}, {"formula": "Ag4ZnGa", "space_group": "Pnma", "share_of_atoms": 0.256, "formation_energy_eV_per_atom": -0.036, "structure_is_from": "Alexandria"}, {"formula": "Ag6Zn7", "space_group": "R-3m", "share_of_atoms": 0.037, "formation_energy_eV_per_atom": -0.052, "structure_is_from": "Alexandria"}], "energy_above_that_mixture_meV_per_atom": 149}, "structure": {"cell": {"a": 4.126, "c": 16.389}, "sites": [["Ag", "1a", 0, 0, 0], ["Ag", "2g", 0, 0, 0.2546], ["Zn", "1b", 0, 0, 0.5], ["Ga", "1c", 0.5, 0.5, 0], ["Ga", "1d", 0.5, 0.5, 0.5], ["Ga", "2h", 0.5, 0.5, 0.2499], ["Ga", "4i", 0, 0.5, 0.1265], ["Ga", "4i", 0, 0.5, 0.3775]], "relaxed_in": "r²SCAN", "before_relaxation": {"source": "a calculated one from the Alexandria database", "space_group": "P4/mmm", "cell": {"a": 4.184, "c": 16.74}, "sites": [["Ag", "1a", 0, 0, 0], ["Ag", "2g", 0, 0, 0.2545], ["Zn", "1b", 0, 0, 0.5], ["Ga", "1c", 0.5, 0.5, 0], ["Ga", "1d", 0.5, 0.5, 0.5], ["Ga", "2h", 0.5, 0.5, 0.2505], ["Ga", "4i", 0, 0.5, 0.1261], ["Ga", "4i", 0, 0.5, 0.3768]]}}, "notes_on_the_results": {"notes": ["No moments survive from a start with parallel spins."]}, "run_times": {"relaxation_and_ground_state": ["The learned potential PET-MAD, first guess at the structure, which DFT may not use (16 atoms): 15 s on 4 vCPUs (AMD EPYC).", "r²SCAN single point, 3 runs (16 atoms): from 15 s (144 k-points, light settings) to 25 s (144 k-points, spin-polarised, light settings) on 4 vCPUs (Intel Xeon), summing to 59 s.", "r²SCAN single point (16 atoms, 768 k-points): 16 s on 16 vCPUs (Intel Xeon).", "r²SCAN relaxation (16 atoms, 243 k-points, 6 steps): 18 s on 16 vCPUs (Intel Xeon).", "r²SCAN single point with band energies (16 atoms, 196 k-points, bands at 102 k-points): 9 s on 16 vCPUs (AMD EPYC).", "Together these used 16 vCPU-minutes."]}}